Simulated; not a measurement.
{"formula": "TiP", "space_group": "P6_3/mmc", "property": "surface energy and work function", "of": {"face": "(0 0 0 1)", "termination": "half a plane of P, with Ti at 1.56 Å beneath it as cut"}, "method": {"name": "r²SCAN on a slab", "program": "dft", "known_error": "In our r²SCAN tests, work functions were 0.2 eV too low on average and up to 0.7 (37 faces of 16 crystals), and five elements' mean surface energies within 21% of measurement; compounds' are untested."}, "notes": ["The surface stress is rough: in our test on one face of a metal, it went from 0.8 to 1.9 N/m with the mesh and the thickness.", "The cut leaves half of one plane on each side, and a face that ends in a whole plane can have very different values.", "The cut breaks 28.3 Ti–P (2.55 Å) and 9.4 Ti–Ti (3.12 Å) bonds per nm², for the two new faces together.", "The slab is bare and stoichiometric. A learned potential (PET-OMat) chose its cut and starting positions, from which r²SCAN relaxed it. A reconstruction may have been missed, and no other thickness was tried."], "caution": "The crystal's structure or ground state is in some doubt; see the notes after the results.", "structure": {"cell": {"a": 3.498, "c": 11.677}, "sites": [["Ti", "4f", "1/3", "2/3", 0.6165], ["P", "2a", 0, 0, 0], ["P", "2c", "1/3", "2/3", 0.25]], "relaxed_in": "r²SCAN", "starting_structure": "a calculated one from the Materials Project", "slab": {"atoms": 16, "thickness_A": 11.7, "surface_cell": {"a": 3.5, "b": 6.06, "gamma": 90.0}}}, "values": {"surface_energy_J_per_m2": 2.24, "work_function_eV": 5.31, "tensile_surface_stress_averaged_over_directions_N_per_m": 0.5, "outer_atoms_move_out_from_slab_middle_A": {"P": -0.04}}, "ground_state": {"method": "r²SCAN", "program": "dft", "energy_above_hull_meV_per_atom": 0, "magnetic_order": "none"}, "notes_on_the_results": {"notes": ["The remaining notes are on the crystal's structure and ground state.", "Learned potentials relaxed some other structures of this formula and put them higher, and DFT didn't calculate them, so one may still be lower."]}, "run_times": {"this_property": ["The learned potential PET-OMat, first guess at the structure, which DFT may not use (8 atoms): 16 s on 4 vCPUs (Intel Xeon).", "The learned potential PET-OMat, screening and relaxations of candidate slabs, 3 runs (at most 112 atoms): from 20 s (1 face) to 2.2 min (13 faces) on 16 vCPUs (AMD EPYC), summing to 3.5 min.", "r²SCAN relaxation in a fixed cell, 2 runs (32 atoms, cell with vacuum): 55 s (44 k-points, 5 steps) and 9.7 min (33 k-points, 6 steps) on 4 vCPUs.", "r²SCAN relaxation in a fixed cell, 2 runs (cell with vacuum): 26 s (16 atoms, 66 k-points, 5 steps) and 69 s (64 atoms, 18 k-points, 4 steps) on 16 vCPUs (AMD EPYC).", "r²SCAN single point, 4 runs: from 36 s (8 atoms, 1,760 k-points) to 3.7 min (32 atoms, 80 k-points, cell with vacuum) on 4 vCPUs, summing to 6.7 min.", "r²SCAN single point, 4 runs: from 25 s (16 atoms, 144 k-points, cell with vacuum) to 83 s (64 atoms, 40 k-points, cell with vacuum) on 16 vCPUs (AMD EPYC), summing to 2.8 min.", "Together these used 3.3 vCPU-hours.", "These runs were for 4 cuts of its faces together."]}}